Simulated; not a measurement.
{"formula": "CaFe2AsN", "space_group": "Cmcm", "property": "band gap", "method": {"name": "HSE06, without phonons or spin–orbit coupling", "program": "dft", "known_error": "In our tests HSE06 left no gap in two magnets that are measured to have one of about 1 eV or more."}, "notes": ["The calculation keeps the crystal's symmetry, so it could miss a gap that needs orbitals or charges to order, or atoms to pair.", "The remaining notes are on the crystal's structure and ground state.", "r²SCAN can give a metal moments that are too large, or that the real one lacks, and can choose the wrong order."], "caution": "The crystal's structure or ground state is in some doubt; see the notes after the results.", "structure": {"cell": {"a": 3.627, "b": 10.995, "c": 7.214}, "sites": [["Ca", "4c", 0, 0.4635, 0.25], ["Fe", "8f", 0, 0.1623, 0.049], ["As", "4c", 0, 0.7349, 0.25], ["N", "4a", 0, 0, 0]], "relaxed_in": "r²SCAN", "starting_structure": "a calculated one from the Alexandria database"}, "values": {"band_gap_eV": 0.0}, "ground_state": {"method": "r²SCAN", "program": "dft", "energy_above_hull_meV_per_atom": 0, "band_gap_eV": 0.0, "magnetic_order": "antiferromagnetic"}, "notes_on_the_results": {"notes": ["The bands touch, cross or nearly do, so any gap is under 0.05 eV.", "The band edges aren't followed once the gap has closed, so how far the bands overlap or have crossed is unknown.", "The remaining notes are on the crystal's structure and ground state.", "The ground state's bands, in r²SCAN, touch or overlap only slightly, and that functional can close a real gap."]}, "run_times": {"this_property": ["HSE06 single point with band energies, 3 runs (20 atoms, 48 k-points, spin-polarised): from 1.8 min (bands at 3 k-points) to 2.2 min (bands at 13 k-points) on 16 vCPUs (AMD EPYC), summing to 6.0 min.", "PBEsol+U single point, 2 runs (20 atoms, 8 k-points, spin-polarised): 9 to 10 s each on 4 vCPUs (AMD EPYC).", "PBEsol+U search for the lowest filling of the orbitals (20 atoms, 8 k-points, spin-polarised, light settings): 60 s on 4 vCPUs (AMD EPYC).", "HSE06 single point with band energies (20 atoms, 48 k-points, bands at 3 k-points, spin-polarised): 9.9 min on 16 vCPUs (AMD EPYC).", "Together these used 4.3 vCPU-hours."]}}